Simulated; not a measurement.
{"formula": "Mn3CoP4", "space_group": "Pm", "property": "magnetic moments under pressure", "method": {"name": "r²SCAN, from cells of slightly less and more volume with the shape and atoms relaxed, at 0 K", "program": "dft", "known_error": "In our tests of r²SCAN on three strongly magnetic metals, the net moment's fall with pressure was within 12% of the measured one in two of them, but three times too small in YFe₂, and in 29 crystals whose d ln m/d ln V was 1 or more, another meta-GGA found no magnetic order in half, and typically differed by a factor of two in the rest."}, "notes": ["r²SCAN can give V, Cr or Mn moments that are too large, or that the real metal lacks, and may then make it far too soft. In one test, on ten metals in which a third or more of the atoms were of those elements and had at least 1 μB, three bulk moduli were 24 to 43% below the measured ones, and the rest within 18%.", "The remaining notes are on the crystal's structure and ground state.", "r²SCAN puts the magnetic metals Cr, Fe and Co too low in energy beside many of their compounds, so one that has been made can seem unstable, most of all where that element is among its competing phases.", "r²SCAN can give a metal moments that are too large, or that the real one lacks, and can choose the wrong order."], "caution": "The crystal's structure or ground state is in some doubt; see the notes after the results.", "structure": {"cell": {"a": 5.173, "b": 3.235, "c": 5.778, "beta": 90.59}, "sites": [["Mn", "1a", 0, 0, 0], ["Mn", "1a", 0.4899, 0, 0.9027], ["Mn", "1b", 0.0003, 0.5, 0.3937], ["Co", "1b", 0.501, 0.5, 0.5022], ["P", "1a", 0.3122, 0, 0.2837], ["P", "1a", 0.7993, 0, 0.6231], ["P", "1b", 0.1883, 0.5, 0.7672], ["P", "1b", 0.6842, 0.5, 0.1345]], "relaxed_in": "r²SCAN", "starting_structure": "a calculated one from the Materials Project"}, "values": {"log_moment_slope_with_log_volume": 2.42, "hydrostatic_bulk_modulus_GPa": 121}, "ground_state": {"method": "r²SCAN", "program": "dft", "energy_above_hull_meV_per_atom": 25, "magnetic_order": "antiferromagnetic"}, "notes_on_the_results": {"notes": ["With 2% less and more volume (steps of 0.02 in ln V), and the shape and atoms relaxed, in the same magnetic order, the pressure changes by +2.59 and −2.25 GPa, which is a bulk modulus of 121 GPa. Each 1% of volume changes a by 0.29%, b by 0.45% and c by 0.26%, and the angles too.", "The integral of the spin density's size, which is 0.97 μB per atom, changes by −4.88% when squeezed and by +4.79% when stretched, so d ln m/d ln V is 2.42.", "The remaining notes are on the crystal's structure and ground state.", "Against the structure on which the magnetic orders were first compared, the lowest one's relaxation strains the crystal by up to 1.3% and shifts atoms by up to 0.05 Å."]}, "run_times": {"this_property": ["r²SCAN relaxation in a fixed cell, 9 runs (16 atoms, 450 k-points, spin-polarised): from 43 s (2 steps) to 96 s (5 steps) on 16 vCPUs (AMD EPYC), summing to 10 min."]}}